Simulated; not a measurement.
{"formula": "La2AuZn", "space_group": "Pmma", "property": "plasma frequency and Fermi velocity", "method": {"name": "r²SCAN", "program": "The DFT code and BoltzTraP2 26.3.1", "known_error": "In our tests on 28 metals, its plasma frequencies missed the measured ones by 13% in the median and were mostly too high, most of all in the magnets Fe and FeSn, at 1.7 and 2.6 times the measured."}, "notes": ["BoltzTraP2 interpolated the bands from 1140 irreducible k-points. The sums over the Fermi surface are at 300 K, without spin–orbit coupling. The plasma frequency is Drude's, unscreened. All electrons are taken to have one mean free path λ, which isn't calculated. Correlations that make electrons heavier are left out."], "caution": "The crystal's structure or ground state is in some doubt; see the notes after the results.", "structure": {"cell": {"a": 5.302, "b": 3.784, "c": 10.638}, "sites": [["La", "2e", 0.25, 0, 0.1245], ["La", "2e", 0.25, 0, 0.628], ["Au", "2f", 0.25, 0.5, 0.8702], ["Zn", "2f", 0.25, 0.5, 0.3869]], "relaxed_in": "r²SCAN", "starting_structure": "a calculated one from the Alexandria database"}, "values": {"plasma_frequency_eV": 3.97, "rms_fermi_velocity_1e5_m_per_s": 4.64, "resistivity_times_mean_free_path_1e-16_ohm_m2": 16.3, "lowest_plasma_frequency_eV": 3.79, "highest_plasma_frequency_eV": 4.08, "resistivity_times_mean_free_path_along_best_axis_1e-16_ohm_m2": 15.0, "resistivity_times_mean_free_path_along_worst_axis_1e-16_ohm_m2": 18.8}, "ground_state": {"method": "r²SCAN", "program": "dft", "energy_above_hull_meV_per_atom": 24, "magnetic_order": "none"}, "notes_on_the_results": {"notes": ["The plasma frequency is 4.08 eV along a, 4.04 along b and 3.79 along c, with a root mean square of 3.97. On their own k-mesh, these sums have 0.75 states per eV and atom at the Fermi level.", "The resistivity times λ is 15.0 × 10⁻¹⁶ Ω m² along b, 15.5 along a and 18.8 along c, with a harmonic mean of 16.3.", "The remaining notes are on the crystal's structure and ground state.", "Learned potentials relaxed some other structures of this formula and put them higher, and DFT didn't calculate them, so one may still be lower."]}, "run_times": {"this_property": ["r²SCAN single point with band energies (8 atoms, 216 k-points, bands at 70 k-points): 27 s on 4 vCPUs (AMD EPYC).", "r²SCAN single point with band energies, 6 runs (8 atoms, 216 k-points): from 13 s (bands at 180 k-points) to 34 s (bands at 1,140 k-points) on 16 vCPUs (AMD EPYC), summing to 2.1 min.", "BoltzTraP2, band interpolation and Boltzmann transport, 4 runs (8 atoms): from 5 s (9 bands, 70 irreducible k-points) to 11 s (10 bands, 1,140 irreducible k-points) on 4 vCPUs (Intel Xeon), summing to 27 s.", "Together these used 37 vCPU-minutes."]}}